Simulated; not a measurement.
{"formula": "CrIr3", "space_group": "Pm-3m", "property": "surface energy and work function", "of": {"face": "(1 1 0)", "terminations": ["CrIr, with 2 Ir at 1.35 Å beneath it as cut", "2 Ir, with CrIr at 1.35 Å beneath it as cut"]}, "method": {"name": "r²SCAN on a slab", "program": "dft", "known_error": "In our r²SCAN tests on four faces of Fe and Ni, work functions were 0.25 to 1.0 eV too low, and Fe's mean surface energy matched measurement; other magnets' are untested."}, "notes": ["The slab was started in the crystal's magnetic order, and no other was tried at the face.", "The surface stress is rough: in our test on one face of a metal, it went from 0.8 to 1.9 N/m with the mesh and the thickness.", "The moments are sizes, for each element's outermost atoms, however deep those lie. Each is within a sphere whose radius is about 0.4 of its atom's shortest bond, so a change in that bond at the face changes the value by that alone.", "The cut breaks 29.3 Cr–Ir (2.69 Å) and 29.3 Ir–Ir (2.69 Å) bonds per nm², for the two new faces together.", "The slab's two sides differ, so its energy and stress are their means, and any pair of numbers is in the order of the terminations.", "The slab is bare and stoichiometric. A learned potential (PET-OMat) chose its cut and starting positions, from which r²SCAN relaxed it, with its middle held. A reconstruction may have been missed, and no other thickness was tried.", "The values leave out spin–orbit coupling.", "The remaining notes are on the crystal's structure and ground state.", "r²SCAN can give a metal moments that are too large, or that the real one lacks, and can choose the wrong order."], "values": {"mean_surface_energy_J_per_m2": 3.06, "work_function_eV": [4.39, 4.7], "mean_tensile_surface_stress_averaged_over_directions_N_per_m": 2.1, "outer_atoms_move_out_from_slab_middle_A": [{"Ir": -0.13, "Cr": -0.11}, {"Ir": -0.1}], "moment_within_spheres_of_topmost_atoms_μB": [{"Ir": 0.51, "Cr": 3.01}, {"Ir": 0.37, "Cr": 2.44}], "their_moment_within_spheres_in_the_crystal_μB": [{"Ir": 0.34, "Cr": 2.33}, {"Ir": 0.34, "Cr": 2.33}]}, "structure": {"cell": {"a": 3.806}, "sites": [["Cr", "1a", 0, 0, 0], ["Ir", "3c", 0, 0.5, 0.5]], "relaxed_in": "r²SCAN", "starting_structure": "a calculated one from the Materials Project", "slab": {"atoms": 16, "thickness_A": 10.8, "surface_cell": {"a": 3.81, "b": 5.38, "gamma": 90.0}}}, "ground_state": {"method": "r²SCAN", "program": "dft", "energy_above_hull_meV_per_atom": 0, "magnetic_order": "ferromagnetic"}, "notes_on_the_results": {"notes": ["Another cut of this face gives 3.04 J/m².", "Another cut of this face gives 3.19 J/m²."]}, "run_times": {"this_property": ["The learned potential PET-OMat, first guess at the structure, which DFT may not use (4 atoms): 10 s on 4 vCPUs (Intel Xeon).", "The learned potential PET-OMat, screening and relaxations of candidate slabs, 3 runs (at most 96 atoms): from 17 s (1 face) to 66 s (8 faces) on 16 vCPUs (AMD EPYC), summing to 1.8 min.", "r²SCAN relaxation in a fixed cell, 5 runs (spin-polarised, cell with vacuum): from 55 s (12 atoms, 100 k-points, 5 steps) to 12 min (32 atoms, 35 k-points, 6 steps) on 16 vCPUs (AMD EPYC), summing to 20 min.", "r²SCAN single point, 6 runs (spin-polarised): from 65 s (20 atoms, 121 k-points, cell with vacuum) to 6.0 min (32 atoms, 88 k-points, cell with vacuum) on 16 vCPUs, summing to 20 min.", "r²SCAN single point, 3 runs (4 atoms, spin-polarised): from 51 s (4,050 k-points) to 3.3 min (4,125 k-points) on 4 vCPUs, summing to 7.1 min.", "Together these used 12 vCPU-hours.", "These runs were for 5 cuts of its faces together."]}}